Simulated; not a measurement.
{"formula": "Ba2B5O9(OH)", "space_group": "P2_1/c", "property": "a calculation that gave no result", "of": {"calculation": "Bader's analysis"}, "method": {"name": "Bader's analysis, for the crystal as relaxed in r²SCAN", "program": "dft"}, "notes": ["The remaining notes are on the crystal's structure and ground state.", "The gap in r²SCAN is typically 20 to 30% too narrow, by our tests."], "structure": {"cell": {"a": 6.644, "b": 8.65, "c": 14.728, "beta": 93.51}, "sites": [["Ba", "4e", -0.0003, 0.1537, 0.3934], ["Ba", "4e", 0.4542, 0.5106, 0.7205], ["H", "4e", 0.0915, 0.0207, 0.0597], ["B", "4e", 0.0389, 0.172, 0.6909], ["B", "4e", 0.0623, 0.5458, 0.3244], ["B", "4e", 0.2916, 0.7353, 0.8895], ["B", "4e", 0.332, 0.1862, 0.5771], ["B", "4e", 0.4463, 0.6926, 0.0504], ["O", "4e", 0.0622, 0.1685, 0.2197], ["O", "4e", 0.0723, 0.541, 0.6129], ["O", "4e", 0.1324, 0.0659, 0.7573], ["O", "4e", 0.1426, 0.1516, 0.5994], ["O", "4e", 0.1712, 0.6302, 0.8317], ["O", "4e", 0.2384, 0.6051, 0.376], ["O", "4e", 0.2858, 0.6905, 0.9865], ["O", "4e", 0.3598, 0.194, 0.4844], ["O", "4e", 0.4253, 0.6903, 0.1396], ["O", "4e", 0.4898, 0.2153, 0.638]], "relaxed_in": "r²SCAN", "starting_structure": "a measured one from the Crystallography Open Database"}, "ground_state": {"method": "r²SCAN", "program": "dft", "energy_above_hull_meV_per_atom": 0, "magnetic_order": "none"}, "notes_on_the_results": {"notes": ["The DFT code has no result, since this run didn't finish."]}, "run_times": {"this_calculation": ["r²SCAN single point with Bader charges, stopped by an error, 3 runs (72 atoms, 48 k-points): 3.8 to 7.8 min each on 16 vCPUs (AMD EPYC), summing to 16 min."]}}